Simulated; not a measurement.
{"formula": "YGa2Ge2", "space_group": "P-3m1", "property": "relaxed structure and formation energy", "method": {"name": "r²SCAN", "program": "dft", "known_error": "On alloys and other crystals with few anions or none in our tests, it missed measured formation enthalpies by 0.05 eV per atom and volumes by 1.5% on average. Its competing phases and elements may have used any of our builds. Put on one zero, their energies agreed within 0.13 meV per atom in nine of ten, but about one magnetic run in fifty ended in another state."}, "notes": ["A learned potential took the relaxation's first steps, and DFT finished it. No distortion of lower symmetry was looked for, except any that an order of spins or orbitals brings, so the crystal may be unstable against one.", "The hull is built from a list of measured and predicted phases of these elements, in the same method. Most of those were relaxed by a learned potential and then loosely by DFT, which in a few left the potential's cell as it was.", "In our tests the cohesive energies of 22 transition metals missed by 0.4 eV per atom on average, and a compound carries its elements' errors in proportion.", "The states at the Fermi level are averaged over about 0.1 eV.", "The formation energy is relative to hcp Y (ferromagnetic in r²SCAN, unlike the real metal; the moments lower that metal by about 40 meV per Y atom), α-Ga and diamond Ge.", "Our list of phases has no other structure of this formula, so none was compared."], "values": {"formation_energy_eV_per_atom": -0.412, "energy_above_hull_meV_per_atom": 52, "cohesive_energy_eV_per_atom": 3.92, "band_gap_eV": 0.0, "states_at_fermi_level_per_eV_per_atom": 0.25, "unenhanced_sommerfeld_coefficient_mJ_per_K2_per_mol_of_atoms": 0.58, "density_g_per_cm3": 5.9, "volume_Å3_per_atom": 21.05, "magnetic_order": "none", "dimensions_of_bonding": 3, "is_polar": false, "nearest_neighbours_Å": {"Ga–Ge": 2.54, "Y–Ge": 3.03}, "neighbours": {"Y": "6 Ge at 3.03 Å and 6 Ga at 3.35 Å", "Ga": "4 Ge (1 at 2.54 and 3 at 2.56 Å), 3 Ga at 3.22 Å and 3 Y at 3.35 Å", "Ge": "4 Ga (1 at 2.54 and 3 at 2.56 Å) and 3 Y at 3.03 Å"}, "shortest_distances_of_other_pairs_Å": {"Ge–Ge": 3.95}, "lowest_mixture_of_other_formulas": [{"formula": "YGa2", "space_group": "P6/mmm", "share_of_atoms": 0.6, "formation_energy_eV_per_atom": -0.773, "structure_is_from": "the Materials Project"}, {"formula": "Ge", "share_of_atoms": 0.4}], "energy_above_that_mixture_meV_per_atom": 52}, "structure": {"cell": {"a": 4.336, "c": 6.464}, "sites": [["Y", "1a", 0, 0, 0], ["Ga", "2d", "1/3", "2/3", 0.3434], ["Ge", "2d", "1/3", "2/3", 0.7361]], "relaxed_in": "r²SCAN", "before_relaxation": {"source": "a calculated one from the Alexandria database", "space_group": "P-3m1", "cell": {"a": 4.363, "c": 6.55}, "sites": [["Y", "1a", 0, 0, 0], ["Ga", "2d", "1/3", "2/3", 0.347], ["Ge", "2d", "1/3", "2/3", 0.7436]]}}, "notes_on_the_results": {"notes": ["The relaxed crystal is itself among the listed phases, one built by analogy with a form of YAl₂Ge₂.", "No lower state came from starting with parallel or opposed spins."]}, "run_times": {"relaxation_and_ground_state": ["The learned potential PET-MAD, first guess at the structure, which DFT may not use (5 atoms): 10 s on 4 vCPUs (AMD EPYC).", "r²SCAN single point, 7 runs: from 8 s (5 atoms, 384 k-points, spin-polarised, light settings) to 13 s (5 atoms, 8×8×8 k-mesh, light settings) on 4 vCPUs, summing to 71 s.", "r²SCAN single point, 2 runs (10 atoms, spin-polarised, light settings): 7 s (192 k-points) and 9 s (256 k-points) on 16 vCPUs (AMD EPYC).", "r²SCAN relaxation (5 atoms, 450 k-points, 6 steps): 14 s on 4 vCPUs (AMD EPYC).", "r²SCAN single point with band energies (5 atoms, 450 k-points, bands at 254 k-points): 15 s on 4 vCPUs (AMD EPYC).", "Together these used 12 vCPU-minutes."]}}